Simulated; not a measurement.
{"formula": "Y6PS5", "space_group": "C2/m", "property": "relaxed structure and formation energy", "method": {"name": "r²SCAN", "program": "dft", "known_error": "On compounds other than oxides and halides in our tests, it missed measured formation enthalpies by 0.06 eV per atom and volumes by 1.6% on average. Its competing phases and elements may have used one too. Put on one zero, their energies agreed within 0.13 meV per atom in nine of ten, but about one magnetic run in fifty ended in another state."}, "notes": ["A learned potential took the relaxation's first steps, and DFT finished it. No distortion of lower symmetry was looked for, except any that an order of spins or orbitals brings, so the crystal may be unstable against one.", "The hull is built from a list of measured and predicted phases of these elements, in the same method. Most of those were relaxed by a learned potential and then loosely by DFT, which in a few left the potential's cell as it was.", "In our tests the cohesive energies of 22 transition metals missed by 0.4 eV per atom on average, and a compound carries its elements' errors in proportion.", "The states at the Fermi level are averaged over about 0.1 eV.", "A label such as Y1 counts that element's sites, in the structure's order.", "The formation energy is relative to hcp Y (ferromagnetic in r²SCAN, unlike the real metal; the moments lower that metal by about 40 meV per Y atom), black P (measured enthalpies usually start from red P or else from white P, which lies higher) and orthorhombic S₈.", "Our list of phases has no other structure of this formula, so none was compared."], "structure": {"cell": {"a": 6.798, "b": 11.799, "c": 6.808, "beta": 109.47}, "sites": [["Y", "4i", 0.246, 0, 0.7561], ["Y", "8j", 0.2452, 0.1629, 0.2447], ["P", "2a", 0, 0, 0], ["S", "2d", 0, 0.5, 0.5], ["S", "4g", 0, 0.3331, 0], ["S", "4h", 0, 0.1681, 0.5]], "relaxed_in": "r²SCAN", "before_relaxation": {"source": "a calculated one from the Alexandria database", "space_group": "C2/m", "cell": {"a": 6.813, "b": 11.814, "c": 6.824, "beta": 109.4}, "sites": [["Y", "4i", 0.2458, 0, 0.7549], ["Y", "8j", 0.2455, 0.1634, 0.2456], ["P", "2a", 0, 0, 0], ["S", "2d", 0, 0.5, 0.5], ["S", "4g", 0, 0.3331, 0], ["S", "4h", 0, 0.1681, 0.5]]}}, "values": {"formation_energy_eV_per_atom": -2.235, "energy_above_hull_meV_per_atom": 0, "cohesive_energy_eV_per_atom": 5.81, "band_gap_eV": 0.0, "states_at_fermi_level_per_eV_per_atom": 0.39, "unenhanced_sommerfeld_coefficient_mJ_per_K2_per_mol_of_atoms": 0.91, "density_g_per_cm3": 4.68, "volume_Å3_per_atom": 21.45, "magnetic_order": "none", "dimensions_of_bonding": 3, "is_polar": false, "nearest_neighbours_Å": {"Y–P": 2.72, "Y–S": 2.77}, "neighbours": {"Y1": "1 P at 2.72 Å and 5 S (2 at 2.78, 2 at 2.80 and 1 at 2.83 Å) [YPS₅ octahedron]", "Y2": "1 P at 2.72 Å and 5 S (1 at 2.77, 3 at 2.78 and 1 at 2.83 Å) [YPS₅ octahedron]", "P": "6 Y at 2.72 Å", "S1": "6 Y (4 at 2.78 and 2 at 2.83 Å)", "S2": "6 Y (2 at 2.77 and 4 at 2.78 Å)", "S3": "6 Y (2 at 2.78, 2 at 2.80 and 2 at 2.83 Å)"}, "shortest_distances_of_other_pairs_Å": {"Y–Y": 3.84}, "lowest_mixture_of_other_formulas": [{"formula": "Y5PS4", "space_group": "I4/m", "share_of_atoms": 0.833, "formation_energy_eV_per_atom": -2.226, "structure_is_from": "Alexandria"}, {"formula": "YS", "space_group": "Fm-3m", "share_of_atoms": 0.167, "formation_energy_eV_per_atom": -2.264, "structure_is_from": "the Materials Project"}], "energy_above_that_mixture_meV_per_atom": -2}, "notes_on_the_results": {"notes": ["Through its 1 P and 5 S, each Y shares edges with 12 Y, and corners with 6 Y (Y–P/S–Y 177 to 180°).", "The relaxed crystal is itself among the listed phases, one from Alexandria.", "No lower state came from starting with parallel spins."]}, "run_times": {"relaxation_and_ground_state": ["The learned potential PET-MAD, first guess at the structure, which DFT may not use (12 atoms): 11 s on 4 vCPUs (Intel Xeon).", "r²SCAN single point, 2 runs (12 atoms): 14 s (135 k-points, light settings) and 17 s (36 k-points, spin-polarised) on 4 vCPUs (AMD EPYC).", "r²SCAN single point, 3 runs (12 atoms): from 10 s (135 k-points, spin-polarised, light settings) to 11 s (360 k-points) on 16 vCPUs (AMD EPYC), summing to 32 s.", "r²SCAN relaxation, 2 runs (12 atoms, 4 steps): 10 s (180 k-points) and 21 s (360 k-points) on 16 vCPUs (AMD EPYC).", "r²SCAN single point with band energies (12 atoms, 192 k-points, bands at 269 k-points): 19 s on 16 vCPUs (AMD EPYC).", "Together these used 25 vCPU-minutes."]}}